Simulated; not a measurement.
{"formula": "Nb2Ir2GaSb", "space_group": "I-42d", "property": "Raman spectrum", "method": {"name": "harmonic modes at Γ, from force constants, Born charges and Raman tensors by perturbation theory in r²SCAN, with Placzek's formula for a powder's areas at 532 nm and 300 K, off resonance", "program": "The DFT code, with our own scripts for the modes, their symmetries and their areas", "known_error": "In our tests on 40 insulators, half of 110 measured Raman lines were met within 1.4%, and nine in ten within 7%."}, "notes": ["Strongest means of largest area. Widths aren't calculated, and a narrow line may stand taller.", "Only a few kinds of bond are examined in naming a mode's motion, so it may also stretch others.", "Stability away from Γ wasn't calculated.", "The values leave out spin–orbit coupling.", "The remaining notes are on the crystal's structure and ground state.", "In an intermetallic compound, boride, carbide or silicide of a transition metal, the gap in r²SCAN can be too wide as well as too narrow."], "caution": "Some of these results are doubtful; see the notes after them.", "structure": {"cell": {"a": 6.107, "c": 12.198}, "sites": [["Nb", "8c", 0, 0, 0.2445], ["Ir", "8d", 0.2458, 0.25, 0.125], ["Ga", "4a", 0, 0, 0], ["Sb", "4b", 0, 0, 0.5]], "relaxed_in": "r²SCAN", "starting_structure": "a calculated one from the Open Quantum Materials Database"}, "values": {"lines_allowed_by_symmetry": 20, "strongest_line_cm-1": null, "strongest_line_percent_of_area": null, "strongest_line_efficiency_1e-9_per_cm_per_sr": null, "total_efficiency_1e-9_per_cm_per_sr": null, "lines": [{"frequency_cm-1": 106, "symmetry": "E", "area_percent_of_strongest": null, "kinetic_energy_and_motion": "Ir 66%, Sb 31%"}, {"frequency_cm-1": 111, "symmetry": "E", "area_percent_of_strongest": null, "kinetic_energy_and_motion": "Ir 74%"}, {"frequency_cm-1": 126, "symmetry": "B1", "area_percent_of_strongest": null, "kinetic_energy_and_motion": "Sb 49%, Ir 32%, Nb 17%"}, {"frequency_cm-1": 138, "symmetry": "B2", "area_percent_of_strongest": null, "kinetic_energy_and_motion": "Ir 65%, Sb 26%"}, {"frequency_cm-1": 139, "symmetry": "E", "area_percent_of_strongest": null, "kinetic_energy_and_motion": "Ga 39%, Nb 29%, Sb 23%"}, {"frequency_cm-1": 145, "symmetry": "A1", "area_percent_of_strongest": null, "kinetic_energy_and_motion": "Ir 99%"}, {"frequency_cm-1": 152, "symmetry": "E", "area_percent_of_strongest": null, "kinetic_energy_and_motion": "Nb 44%, Ga 40%"}, {"frequency_cm-1": 153, "symmetry": "B1", "area_percent_of_strongest": null, "kinetic_energy_and_motion": "Ga 52%, Ir 32%, Nb 16%"}, {"frequency_cm-1": 166, "symmetry": "E", "area_percent_of_strongest": null, "kinetic_energy_and_motion": "Sb 35%, Nb 35%, Ir 23%; stretches Ir–Sb"}, {"frequency_cm-1": 188, "symmetry": "E", "area_percent_of_strongest": null, "kinetic_energy_and_motion": "Ga 49%, Sb 24%, Nb 18%"}, {"frequency_cm-1": 192, "symmetry": "B2", "area_percent_of_strongest": null, "kinetic_energy_and_motion": "Ga 74%, Ir 24%"}, {"frequency_cm-1": 193, "symmetry": "B2", "area_percent_of_strongest": null, "kinetic_energy_and_motion": "Sb 43%, Nb 37%, Ir 19%; stretches Ir–Sb"}, {"frequency_cm-1": 200, "symmetry": "B1", "area_percent_of_strongest": null, "kinetic_energy_and_motion": "Ir 37%, Sb 36%, Ga 27%; stretches Ir–Sb"}, {"frequency_cm-1": 203, "symmetry": "E", "area_percent_of_strongest": null, "kinetic_energy_and_motion": "Nb 55%, Ir 39%"}, {"frequency_cm-1": 212, "symmetry": "B2", "area_percent_of_strongest": null, "kinetic_energy_and_motion": "Ir 41%, Nb 38%; stretches Ir–Sb"}, {"frequency_cm-1": 213, "symmetry": "A1", "area_percent_of_strongest": null, "kinetic_energy_and_motion": "Nb 99%"}, {"frequency_cm-1": 224, "symmetry": "E", "area_percent_of_strongest": null, "kinetic_energy_and_motion": "Nb 55%, Ga 28%"}, {"frequency_cm-1": 250, "symmetry": "B1", "area_percent_of_strongest": null, "kinetic_energy_and_motion": "Nb 68%, Ga 18%"}, {"frequency_cm-1": 251, "symmetry": "E", "area_percent_of_strongest": null, "kinetic_energy_and_motion": "Nb 65%, Sb 23%"}, {"frequency_cm-1": 257, "symmetry": "E", "area_percent_of_strongest": null, "kinetic_energy_and_motion": "Nb 70%, Sb 21%"}], "optical_modes_by_where_symmetry_allows_them": {"Raman": "2A1 + 4B1", "Raman and infrared": "4B2 + 10E", "neither Raman nor infrared": "3A2"}, "mean_electronic_permittivity": 19.8}, "ground_state": {"method": "r²SCAN", "program": "dft", "energy_above_hull_meV_per_atom": 0, "magnetic_order": "none"}, "notes_on_the_results": {"notes": ["In r²SCAN the least direct gap is only 0.55 eV, under our limit of 0.7 eV, below which a response of third order depends strongly on the gap, and may not be converged. So the lines' areas are unsettled, and nothing that rests on them counts as a value.", "By the unsettled areas, the line of largest area, at 188 cm⁻¹ and of symmetry E, has an efficiency of 5413 × 10⁻⁹ per cm and steradian, and 29% of the area of all the transverse lines. Together, they have 18500 × 10⁻⁹ per cm and steradian.", "The line at 203 cm⁻¹ is 72% as strong as the strongest, so the calculation's error could make them change places.", "With a least direct gap of only 0.55 eV in r²SCAN, the Raman strengths are rough, and in our test a gap of 1.2 eV gave ZnO the wrong strongest line. They grow fast as a gap narrows, so any error in the gap shows in them, and a laser of 2.33 eV that is near the real gap, or above it, gives other strengths, by resonance.", "Polar modes are given at their transverse frequencies, with only the Raman area that is scattered within about 15 cm⁻¹ of those. Their longitudinal and oblique waves scatter at other frequencies, up to 263 cm⁻¹, and are left out of the lines, the total and the shares."]}, "run_times": {"this_property": ["r²SCAN DFPT Γ-point phonons, permittivity and Born charges with their ground state (12 atoms, 200 k-points, further k-points of its own for the field's response): 4.8 min on 16 vCPUs (Intel Xeon).", "r²SCAN DFPT Raman tensors and χ⁽²⁾ with their ground state (12 atoms, 4×4×4 k-mesh, 7×7×7 k-mesh for the density and further k-points of its own for the field's response): 5.1 min on 16 vCPUs (AMD EPYC).", "Together these used 2.6 vCPU-hours."]}}